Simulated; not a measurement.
{"material": "amorphous Ge₂₈Si₂₀Te₃₀Se₂₂", "nominal_atomic_percent": {"Ge": 28.0, "Se": 22.0, "Si": 20.0, "Te": 30.0}, "how_its_cells_were_made": "A learned potential (a NEP) cooled 6 melts of about 100 atoms (starting temperature 1200 K) at 0.7 K/ps, under 0.3 GPa, and another, PET-MAD, annealed them. VASP, in r²SCAN+rVV10 without spin, then relaxed each glass's atoms and volume at 0 K. The melts were cooled under a load, which was chosen to bring six trial glasses near their measured densities. So fast a quench leaves more disorder than a real glass has, and the composition may really crystallise or unmix.", "cell": "Number 3 of 6. One cell's values scatter about the glass's.", "atoms_in_the_cell": {"Ge": 28, "Se": 22, "Si": 20, "Te": 30}, "structure": {"method": "A learned potential's quench, last relaxed in r²SCAN+rVV10 by our DFT code.", "cubic_cell_side_angstrom": 14.395, "positions_angstrom": {"Ge": [[6.24, 14.38, 3.43], [8.45, 0.72, 4.68], [13.11, 13.58, 10.38], [6.33, 11.18, 13.05], [2.01, 0.6, 9.53], [1.5, 12.12, 2.8], [10.68, 7.86, 10.17], [6.74, 1.43, 14.09], [11.64, 1.24, 10.34], [5.76, 4.44, 10.36], [12.86, 7.16, 14.06], [0.91, 9.92, 9.01], [8.86, 1.87, 1.05], [11.55, 6.5, 1.77], [2.19, 5.14, 10.01], [7.56, 13.53, 9.75], [8.9, 4.54, 9.95], [9.73, 13.17, 12.96], [12.06, 4.95, 8.42], [13.71, 12.86, 6.51], [6.14, 6.57, 3.1], [9.95, 1.12, 12.16], [13.8, 0.9, 13.82], [13.41, 11.7, 8.74], [2.39, 1.03, 5.62], [0.6, 0.38, 11.53], [8.6, 3.65, 2.7], [5.8, 8.12, 1.14]], "Se": [[0.11, 5.37, 5.49], [1.65, 2.44, 3.85], [8.81, 9.88, 5.98], [5.51, 2.59, 8.67], [1.14, 2.48, 0.35], [3.53, 4.45, 5.67], [8.48, 5.76, 14.1], [11.54, 8.24, 3.78], [0.22, 9.85, 11.37], [0.66, 9.07, 5.16], [2.24, 6.07, 2.36], [11.13, 5.41, 10.77], [9.18, 10.45, 1.48], [8.38, 11.75, 11.51], [8.42, 7.24, 3.4], [6.69, 12.08, 4.22], [11.07, 11.08, 8.63], [2.41, 12.68, 9.07], [7.0, 4.61, 6.41], [10.33, 6.44, 7.12], [0.93, 3.79, 8.22], [6.6, 12.91, 0.49]], "Si": [[4.12, 1.57, 10.1], [13.82, 8.22, 3.42], [2.59, 7.65, 13.36], [5.49, 3.44, 5.11], [0.14, 6.01, 3.29], [2.19, 8.05, 1.2], [7.57, 9.49, 0.09], [11.0, 10.22, 6.52], [13.99, 7.41, 6.4], [6.24, 4.05, 2.98], [3.56, 12.21, 10.98], [8.82, 12.59, 0.76], [11.73, 7.96, 6.21], [2.34, 9.68, 12.19], [1.45, 1.05, 2.05], [9.28, 5.79, 1.87], [8.77, 7.9, 13.23], [5.07, 5.88, 6.6], [7.79, 11.96, 6.23], [1.13, 1.65, 7.61]], "Te": [[5.09, 0.94, 5.74], [12.95, 4.37, 2.27], [2.61, 11.95, 13.31], [5.32, 14.05, 11.4], [4.56, 6.6, 8.95], [7.88, 2.67, 11.76], [8.0, 7.69, 10.86], [9.84, 2.92, 4.85], [5.02, 3.03, 1.07], [13.27, 1.04, 6.65], [9.92, 14.21, 2.42], [3.88, 9.76, 1.93], [12.21, 12.46, 12.64], [10.33, 2.61, 8.51], [13.56, 2.68, 11.44], [14.25, 7.36, 8.85], [5.11, 7.9, 5.14], [9.37, 13.85, 6.75], [6.19, 11.87, 8.16], [0.89, 6.01, 12.62], [13.89, 13.86, 2.2], [14.26, 9.24, 1.14], [12.12, 11.74, 4.77], [3.41, 13.89, 2.01], [3.52, 3.35, 11.8], [11.08, 8.89, 12.83], [11.06, 2.46, 14.12], [1.85, 12.79, 5.51], [4.97, 6.8, 13.39], [4.22, 9.84, 10.48]]}}, "density": {"method": "The volume that VASP's r²SCAN+rVV10 gave after the learned potential's quench.", "known_error": "It was about 4% under the measured density in 32 chalcogenide glasses and films.", "g_per_cm3": 4.54}, "thermal_conductivity": {"method": "Calculated by the harmonic theory of Allen and Feldman, in r²SCAN+rVV10 without spin, by our plane-wave PAW DFT code. That relaxed the cell's atoms again at its volume, to 0.003 eV/Å, and found its force constants by perturbation theory, at 300 eV and Γ. They were interpolated to 4×4×4 wavevectors, with the long-ranged forces of the Born charges. A mode's diffusivity sums its couplings to the others by the heat flux, and we gave that sum's delta function a Gaussian's standard deviation of 0.41 meV, which is four spacings of the lower half of the modes. The modes have Bose–Einstein statistics, and the structure is frozen at every temperature. Anharmonicity, the long free paths of sound waves, any electrons' heat and a film's interfaces are left out.", "known_error": "It usually reads low, and it failed its check on changes. For about 35 chalcogenide glasses and films at room temperature, it gave a median of about 0.75 of the measured value, and 0.6 to 1.15 for eight in ten. Most bulk selenides read about 0.7, as did Ge₂Sb₂Te₅, the best-measured film, while one laboratory's films and two Te-rich glasses mostly read high. It followed the changes among bulk Ge–Ga–Se glasses, but among like tellurides it did worse than assuming none. Other temperatures are unchecked, and many such glasses soften or crystallise below 600 K.", "at_300_k_w_per_m_k": 0.152, "along_x_y_and_z_at_300_k_w_per_m_k": [0.141, 0.142, 0.174], "by_temperature_w_per_m_k": {"100 K": 0.139, "150 K": 0.146, "200 K": 0.15, "250 K": 0.151, "300 K": 0.152, "400 K": 0.153, "500 K": 0.154, "600 K": 0.154}}, "dielectric_response": {"method": "Perturbation theory in r²SCAN+rVV10 by our DFT code, on one shifted k-point, with the ions' part from the harmonic modes at Γ. One soft mode can dominate that part in a cell.", "known_error": "These weren't checked against measurements, and defect levels in a quenched cell's gap can inflate them. In 99 chalcogenide cells the electronic constant was a median 6% above that of a method in VASP, and the static one 9%. In this cell, the program warned that the k-points may be too few for this response.", "electronic_dielectric_constant": 10.4, "static_dielectric_constant": 15.4, "mean_born_charges_e": {"Ge": 1.58, "Se": -1.73, "Si": 1.75, "Te": -1.37}}, "run_times": ["r²SCAN+rVV10 relaxation, perturbation theory with a field and Allen–Feldman sums in our DFT code (100 atoms): 948 s on 16 vCPUs (AMD EPYC)."]}